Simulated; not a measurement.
{"formula": "BaMg6In6", "space_group": "Immm", "property": "optical response and colour of a metal", "method": {"name": "r²SCAN", "program": "dft", "known_error": "In our tests on 21 metals, its reflectance near 633 nm missed the measured one by 4 percentage points in the median, but by 19 to 28 in copper, TiN and AuAl₂, and in an earlier test by 38 in VN."}, "notes": ["The spectrum is that of independent particles, without local fields or spin–orbit coupling. The free electrons' damping isn't calculated, but taken as 0.1 eV. The transitions between bands are smeared by 0.1 eV, and their lifetimes, which would smooth peaks and dips, are left out.", "A reflectance is a flat surface's at normal incidence, and the colour is that of its mirror reflection in daylight. They and ε are means over polarisations. The film is free-standing and has that mean ε, and the sunlight is AM1.5G. The sphere is far smaller than the wavelength, and a value for a range is a mean over photon energy. The dip is the lowest clear local minimum from 390 to 750 nm, and its place is only rough.", "The lowest plasmon is taken as the first energy at which ε₁ rises through zero with an ε₂ under 2, or under 5 if that zero is sharp. The strongest peak of energy loss can lie far higher. Over 8 eV ε₁ often grazes zero, so the plasmon can be many eV wide, and another zero could have counted. Its energy hasn't been tested against measurement."], "structure": {"cell": {"a": 6.244, "b": 9.969, "c": 10.476}, "sites": [["Ba", "2a", 0, 0, 0], ["Mg", "4h", 0, 0.2635, 0.5], ["Mg", "8k", 0.25, 0.25, 0.25], ["In", "4g", 0, 0.3525, 0], ["In", "4i", 0, 0, 0.3493], ["In", "4j", 0.5, 0, 0.1909]], "relaxed_in": "r²SCAN", "starting_structure": "a calculated one from the Alexandria database"}, "values": {"unscreened_plasma_energy_of_free_electrons_eV": 4.59, "least_unscreened_plasma_energy_over_polarisations_eV": 4.0, "polarisation_of_plasmon_and_onset": "along a", "lowest_plasmon_eV": 10.94, "interband_onset_eV": null, "reflectance_percent": {"450 nm": 75, "550 nm": 74, "633 nm": 72, "650 nm": 72}, "permittivity_at_633_nm": {"ε1": -18, "ε2": 29}, "dip_in_reflectance": {"wavelength_nm": 720, "reflectance_percent": 71}, "interband_ε2": {"0.5 eV": 129, "0.75 eV": 84, "1 eV": 55, "1.25 eV": 42, "1.5 eV": 34, "2 eV": 28, "3 eV": 10, "5 eV": 1.9}, "plasmonic_quality_−ε1/ε2_at_633_nm": 0.6, "colour_CIELAB": {"L*": 89, "a*": -1, "b*": -1, "C*": 1}, "sunlight_absorbed_by_an_opaque_piece_percent": 25, "daylight_through_a_10_nm_film_percent": 15, "width_of_hyperbolic_range_eV": 0.0, "absorption_of_a_small_sphere_in_water_um2_per_um3": {"400 to 700 nm": 9.5, "700 to 1350 nm": 3.0}, "mean_interband_ε2_from_800_to_2500_nm": 63}, "ground_state": {"method": "r²SCAN", "program": "dft", "energy_above_hull_meV_per_atom": 30, "magnetic_order": "none"}, "notes_on_the_results": {"notes": ["The free electrons' plasma energy is 4.59 eV (5.1 along a, 4.0 along b and 4.6 along c). The plasmon is given for light polarised along a, where the crystal conducts best. With the transitions between bands, the lowest plasmon lies at 10.94 eV, where that polarisation's ε₁ rises through zero and ε₂, with the free electrons' part, is 0.18.", "For light polarised along a, the ε₂ of the transitions between bands is already over 1 at 0.3 eV, the lowest energy that is looked at, so no onset is given. A clear window, in which it stays under 1 just above the plasmon, is looked for only where the plasmon lies under 5 eV.", "The absorption of a small sphere of it in water has no strong, clear peak between 0.5 and 5 eV, but rises to 192 μm² per μm³ by 5 eV. The sphere's plasmon needs ε₁ near −3.5 and a small ε₂."]}, "run_times": {"this_property": ["r²SCAN single point with independent-particle optics (13 atoms, 180 k-points, 90-point k-mesh for the optics, 172 bands, k·p interpolation between the k-points): 1.9 min on 4 vCPUs (AMD EPYC)."]}}